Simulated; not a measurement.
{"material": "amorphous SiO₂/largely crystalline HfO₂ with an oxide layer of 75% Th and 25% Sr", "family": "dipole layers between amorphous silica and largely crystalline hafnia", "design": {"dopant": "Sr", "codopant": "Th", "share": 75}, "added_cations_1e14_per_cm2": {"Sr": 1.81, "Th": 5.44}, "method": "Learned potentials made this structure. NEP89 quenched the two films, and PET-MAD relaxed them, and then, with every mass set to 25 u, melted the middle of the stack at 5000 K, held it at 3200 K for 4.5 ps, cooled it to 1400 K in 9 ps and then to 100 K, and relaxed it. r²SCAN at 500 eV (PAW, Γ point, dipole correction) then relaxed it for up to 12 steps, towards 0.12 eV/Å. Atoms tagged 0 stayed where the potentials put them, and those tagged 2 moved as one body. The undoped stacks' and crystalline oxides' values were calculated beforehand in the DFT code, with the same PAW files. A threshold shift is the vacuum step of a blank, which is the same stack with a layer of HfO₂, less this stack's.", "check_against_measurements": "This method missed its check: for six elements, differences between mean shifts were 0.32 V off, where 0.25 was allowed and predicting no change gives 0.44. That supports a large change's direction, and not its size. The other quantities are unchecked. Measured with Sr alone, in other stacks: the most negative of five caps of unknown dose (Kirsch et al., Applied Physics Letters, 2008), whose shifts were 0.25 to 0.6 V in size (Sivasubramani et al., VLSI Symposium 2007). No measured shift was compared for Th.", "limits": "There is no silicon channel, gate metal or fixed charge, and the layer was put at the interface by hand. The potentials have no explicit long-range electrostatics. PET-MAD's energies favour large dipoles more than r²SCAN's do, so it probably exaggerates differences between layers. The slab's free faces can set its gap. The melt's height is fixed by an assumed volume for each oxide, which the added thickness mostly repeats.", "note": "This is one small glass. Its step scatters from glass to glass by 0.6 to 1.2 V, depending on the layer, so only the mean of many is a prediction. A state's shares are as the DFT code divides it among the atoms, and another division would give other shares.", "zero_of_the_shifts": "The blank only adds HfO₂ to HfO₂, which should shift nothing, yet its vacuum step lies 0.26 ± 0.05 V from that of the stack with no layer, for an unknown cause. So the zero of these shifts is unsure by about that much, and those from the blank were mostly more negative than the measured ones.", "threshold_shift_of_all_cells_V": {"mean": -0.555, "standard_error": 0.072, "cells": 128, "mean_from_the_stack_with_no_layer": -0.291}, "r2SCAN": {"vacuum_step_hafnia_less_silica_eV": -2.179, "slab_gap_eV": 2.162, "highest_filled_state_shares": {"Si": 0.07, "O": 0.93, "Hf": 0.0, "Sr": 0.0, "Th": 0.0}, "lowest_empty_state_shares": {"Si": 0.0, "O": 0.39, "Hf": 0.61, "Sr": 0.0, "Th": 0.0}, "threshold_shift_V": 0.486, "largest_force_left_eV_per_angstrom": 0.068, "dopants": {"Sr": {"effective_coordination_number": 5.77, "oxygen_bond_angstrom": 2.587, "share_of_its_oxygens_on_Si": 0.79, "share_of_its_oxygens_on_Hf": 0.36}, "Th": {"effective_coordination_number": 5.51, "oxygen_bond_angstrom": 2.322, "share_of_its_oxygens_on_Si": 0.53, "share_of_its_oxygens_on_Hf": 0.43}}, "Si_O_Si_bridges": 39, "oxygens_on_one_Si": 18, "O_O_bonds": 0}, "structure_from_the_learned_potentials": {"cell_angstrom": [10.5, 10.5, 30.0], "elements": "Si O O O O O Si O O O O O Si Si O Si O O O Si O O O Si O Si Si Si O O Si Si O Si Si Si O O O Si Si O Si O O Si O O O O O Si O Si O O O O Si O Si O Si O O O O O O O O O O O O O O O Hf Hf O O O O O Hf Hf Hf Hf O O O O O O O Hf O Hf Hf O Hf O Hf Hf O O O O O Hf O O O O O O Hf O O O Hf O O Hf Hf O Hf O O Hf O Hf Hf O Hf O O O O O O Hf Hf O O O Sr O O Th O O O O O O Th Th O Th O Th O Sr Th", "tags": "1101111100111111100001001000011101100010000010000010101010100010111001111112221212212121112122112122222122211121121221121211111222122122111222111111111111111111111111", "positions_angstrom": [[0.206, 1.239, 11.773], [6.481, 9.354, 12.783], [5.498, 1.942, 7.96], [7.021, 5.784, 11.938], [9.685, 0.045, 12.083], [2.872, 6.161, 10.785], [1.84, 6.026, 9.448], [3.439, 2.568, 14.444], [8.62, 5.064, 6.86], [3.021, 6.167, 8.167], [3.258, 2.762, 11.809], [10.343, 1.837, 10.314], [5.486, 10.359, 13.536], [9.578, 3.862, 12.982], [5.525, 3.436, 12.905], [6.817, 2.327, 12.874], [8.06, 3.315, 13.376], [2.45, 4.68, 5.958], [6.457, 4.384, 8.189], [3.416, 8.642, 6.421], [3.221, 0.674, 7.6], [8.071, 5.784, 9.511], [1.993, 8.897, 7.217], [6.089, 3.212, 7.138], [6.304, 3.746, 18.572], [8.752, 9.887, 7.482], [2.376, 6.126, 6.652], [6.188, 8.374, 7.972], [5.011, 3.895, 6.134], [3.848, 1.215, 9.985], [3.154, 6.355, 12.387], [3.272, 1.17, 11.51], [9.232, 0.253, 6.183], [8.413, 6.06, 11.127], [0.052, 5.575, 15.562], [0.744, 7.982, 7.744], [3.233, 3.182, 7.953], [9.786, 8.64, 7.655], [1.067, 7.498, 9.263], [7.53, 5.58, 7.976], [8.826, 3.444, 6.762], [0.48, 1.343, 7.8], [0.002, 1.269, 6.241], [3.533, 9.895, 5.391], [0.977, 4.757, 9.417], [3.462, 3.5, 6.354], [7.404, 2.807, 6.29], [4.726, 8.61, 7.355], [8.807, 0.345, 8.802], [3.287, 2.171, 5.447], [7.677, 2.229, 17.177], [3.953, 1.818, 8.502], [0.016, 2.557, 12.737], [2.821, 0.724, 5.994], [3.435, 4.926, 13.218], [9.991, 2.781, 5.834], [10.266, 4.543, 14.327], [9.069, 2.975, 8.304], [6.28, 3.096, 16.95], [6.768, 6.92, 7.554], [9.789, 1.638, 8.861], [0.836, 6.633, 6.814], [3.857, 3.36, 13.157], [7.237, 9.408, 7.308], [4.253, 0.329, 12.51], [1.743, 0.686, 11.711], [4.657, 6.934, 12.453], [3.229, 7.18, 5.74], [1.272, 0.677, 5.48], [8.76, 7.634, 11.232], [9.472, 4.982, 11.812], [6.239, 8.509, 9.576], [8.937, 5.566, 20.925], [7.714, 8.915, 17.116], [0.911, 3.617, 18.748], [10.062, 5.486, 24.56], [2.005, 5.492, 24.599], [7.573, 3.744, 22.791], [2.28, 1.988, 19.101], [0.857, 0.236, 24.18], [9.408, 5.21, 16.673], [10.099, 3.736, 22.602], [2.006, 8.986, 24.599], [6.182, 5.434, 20.517], [4.806, 5.498, 24.541], [7.674, 1.949, 19.274], [3.437, 8.991, 23.064], [10.297, 3.77, 20.497], [10.399, 7.281, 20.426], [8.932, 1.981, 20.961], [4.808, 1.997, 24.542], [6.446, 8.02, 19.702], [10.099, 7.238, 22.603], [4.848, 7.243, 22.582], [0.957, 2.021, 20.691], [6.167, 2.147, 20.648], [8.69, 5.494, 23.087], [9.097, 0.42, 18.94], [8.689, 1.994, 23.087], [0.857, 7.239, 24.181], [7.575, 7.246, 22.791], [6.098, 0.246, 24.174], [4.807, 8.995, 24.538], [4.917, 7.108, 20.506], [0.858, 3.738, 24.182], [2.319, 0.238, 22.781], [4.847, 3.741, 22.586], [1.861, 1.919, 17.122], [3.58, 3.638, 18.89], [0.931, 5.53, 20.45], [6.099, 3.745, 24.174], [4.916, 9.713, 14.93], [8.997, 9.015, 20.878], [7.247, 5.496, 24.604], [3.66, 2.019, 20.916], [2.321, 3.741, 22.784], [10.062, 8.994, 24.559], [7.945, 9.161, 19.094], [8.824, 3.744, 19.089], [2.009, 1.987, 24.599], [9.0, 7.214, 18.822], [6.099, 7.246, 24.171], [1.07, 8.941, 20.768], [3.943, 7.202, 18.741], [4.921, 3.767, 20.382], [7.677, 5.445, 19.211], [1.876, 10.053, 14.897], [3.438, 1.99, 23.067], [7.249, 1.997, 24.609], [7.571, 0.247, 22.792], [2.498, 9.064, 19.12], [7.246, 8.997, 24.605], [3.437, 5.493, 23.067], [4.956, 0.436, 20.471], [2.318, 7.241, 22.78], [8.689, 8.996, 23.085], [6.544, 0.129, 19.254], [6.249, 4.187, 15.761], [3.732, 0.389, 18.905], [4.846, 0.244, 22.586], [10.066, 1.988, 24.555], [10.097, 0.234, 22.6], [10.424, 0.236, 20.518], [8.47, 7.122, 16.576], [6.29, 1.233, 13.984], [7.135, 1.503, 11.546], [3.188, 9.026, 17.089], [5.312, 6.279, 10.176], [3.894, 9.012, 20.802], [1.212, 7.504, 18.691], [5.364, 8.128, 16.771], [10.226, 7.181, 15.34], [3.67, 5.455, 20.888], [5.073, 2.043, 16.916], [4.294, 6.864, 15.429], [7.112, 7.202, 15.141], [6.87, 6.327, 17.58], [3.393, 0.921, 15.951], [5.936, 5.7, 14.022], [2.044, 7.183, 13.157], [2.255, 5.467, 18.524], [1.541, 5.554, 16.196], [7.854, 9.684, 11.152], [1.244, 0.135, 18.956], [10.039, 2.739, 16.821], [2.073, 8.023, 15.182]]}, "structure_after_r2SCAN": {"cell_angstrom": [10.5, 10.5, 30.0], "elements": "Si O O O O O Si O O O O O Si Si O Si O O O Si O O O Si O Si Si Si O O Si Si O Si Si Si O O O Si Si O Si O O Si O O O O O Si O Si O O O O Si O Si O Si O O O O O O O O O O O O O O O Hf Hf O O O O O Hf Hf Hf Hf O O O O O O O Hf O Hf Hf O Hf O Hf Hf O O O O O Hf O O O O O O Hf O O O Hf O O Hf Hf O Hf O O Hf O Hf Hf O Hf O O O O O O Hf Hf O O O Sr O O Th O O O O O O Th Th O Th O Th O Sr Th", "tags": "1101111100111111100001001000011101100010000010000010101010100010111001111112221212212121112122112122222122211121121221121211111222122122111222111111111111111111111111", "positions_angstrom": [[0.096, 1.358, 11.819], [6.31, 9.559, 12.79], [5.498, 1.942, 7.96], [6.846, 5.947, 11.83], [9.575, 0.177, 12.172], [2.731, 6.072, 10.71], [1.747, 5.963, 9.364], [3.282, 2.788, 14.275], [8.62, 5.064, 6.86], [3.021, 6.167, 8.167], [3.137, 2.954, 11.658], [10.247, 1.881, 10.334], [5.349, 10.61, 13.522], [9.435, 4.011, 12.934], [5.411, 3.624, 12.758], [6.687, 2.507, 12.794], [7.941, 3.444, 13.328], [2.45, 4.68, 5.958], [6.457, 4.384, 8.189], [3.416, 8.642, 6.421], [3.221, 0.674, 7.6], [8.062, 5.852, 9.491], [1.993, 8.897, 7.217], [6.089, 3.212, 7.138], [5.89, 4.221, 18.37], [8.752, 9.887, 7.482], [2.376, 6.126, 6.652], [6.188, 8.374, 7.972], [5.011, 3.895, 6.134], [3.802, 1.246, 9.986], [2.941, 6.5, 12.25], [3.152, 1.34, 11.469], [9.232, 0.253, 6.183], [8.281, 6.208, 11.089], [-0.271, 5.947, 15.402], [0.744, 7.982, 7.744], [3.233, 3.182, 7.953], [9.786, 8.64, 7.655], [1.032, 7.472, 9.254], [7.53, 5.58, 7.976], [8.826, 3.444, 6.762], [0.48, 1.343, 7.8], [0.002, 1.269, 6.241], [3.533, 9.895, 5.391], [0.89, 4.706, 9.226], [3.462, 3.5, 6.354], [7.404, 2.807, 6.29], [4.726, 8.61, 7.355], [8.807, 0.345, 8.802], [3.287, 2.171, 5.447], [7.273, 2.663, 17.012], [3.953, 1.818, 8.502], [-0.093, 2.724, 12.73], [2.821, 0.724, 5.994], [3.341, 5.128, 13.125], [9.991, 2.781, 5.834], [10.03, 4.741, 14.308], [9.069, 2.975, 8.304], [5.868, 3.505, 16.777], [6.768, 6.92, 7.554], [9.789, 1.638, 8.861], [0.836, 6.633, 6.814], [3.756, 3.559, 13.0], [7.237, 9.408, 7.308], [4.126, 0.563, 12.508], [1.642, 0.837, 11.714], [4.396, 7.195, 12.269], [3.229, 7.18, 5.74], [1.272, 0.677, 5.48], [8.642, 7.772, 11.244], [9.334, 5.136, 11.785], [6.216, 8.54, 9.57], [8.522, 6.065, 20.715], [7.357, 9.363, 16.901], [0.496, 4.091, 18.52], [9.651, 5.995, 24.337], [1.594, 6.001, 24.376], [7.162, 4.253, 22.568], [1.855, 2.479, 18.847], [0.446, 0.746, 23.957], [9.085, 5.66, 16.527], [9.688, 4.245, 22.38], [1.595, 9.495, 24.376], [5.77, 5.938, 20.278], [4.396, 6.007, 24.318], [7.253, 2.419, 19.088], [3.026, 9.5, 22.842], [9.891, 4.251, 20.27], [9.988, 7.764, 20.21], [8.517, 2.466, 20.754], [4.397, 2.506, 24.32], [5.978, 8.499, 19.341], [9.688, 7.747, 22.38], [4.437, 7.752, 22.36], [0.542, 2.5, 20.463], [5.733, 2.645, 20.438], [8.279, 6.003, 22.864], [8.688, 0.899, 18.724], [8.279, 2.503, 22.864], [0.446, 7.748, 23.959], [7.164, 7.755, 22.569], [5.687, 0.755, 23.952], [4.396, 9.504, 24.316], [4.515, 7.596, 20.289], [0.448, 4.247, 23.959], [1.908, 0.747, 22.558], [4.436, 4.25, 22.364], [1.47, 2.365, 16.881], [3.167, 4.126, 18.675], [0.513, 6.009, 20.236], [5.689, 4.254, 23.951], [4.687, 10.064, 14.913], [8.57, 9.502, 20.669], [6.836, 6.005, 24.381], [3.232, 2.515, 20.695], [1.911, 4.25, 22.562], [9.651, 9.503, 24.336], [7.545, 9.641, 18.869], [8.41, 4.215, 18.89], [1.598, 2.496, 24.376], [8.598, 7.699, 18.624], [5.689, 7.755, 23.948], [0.654, 9.435, 20.558], [3.522, 7.625, 18.546], [4.509, 4.263, 20.157], [7.287, 5.912, 18.988], [1.6, 10.42, 14.621], [3.028, 2.5, 22.844], [6.839, 2.506, 24.386], [7.16, 0.756, 22.57], [2.07, 9.542, 18.887], [6.836, 9.506, 24.382], [3.027, 6.002, 22.844], [4.513, 0.937, 20.245], [1.908, 7.75, 22.557], [8.278, 9.506, 22.863], [6.146, 0.593, 19.118], [5.875, 4.57, 15.575], [3.31, 0.857, 18.668], [4.435, 0.753, 22.363], [9.656, 2.497, 24.333], [9.687, 0.743, 22.377], [10.014, 0.722, 20.295], [8.166, 7.594, 16.346], [6.18, 1.464, 13.952], [7.014, 1.634, 11.498], [2.758, 9.43, 16.879], [5.132, 6.336, 10.028], [3.48, 9.505, 20.582], [0.784, 7.976, 18.488], [5.017, 8.456, 16.657], [9.884, 7.524, 15.049], [3.26, 5.957, 20.683], [4.676, 2.449, 16.799], [3.951, 7.251, 15.263], [6.817, 7.588, 14.947], [6.555, 6.746, 17.332], [3.039, 1.239, 15.816], [5.672, 6.052, 13.839], [1.769, 7.288, 12.965], [1.844, 5.944, 18.319], [1.218, 6.008, 16.027], [7.742, 9.829, 11.169], [0.823, 0.609, 18.73], [9.622, 3.106, 16.566], [1.764, 8.379, 14.888]]}, "run_times": ["melt and quench of 2 cells with the learned potential PET-MAD, 64 runs (166 atoms): 2,112 to 5,669 s each on 4 vCPUs (AMD EPYC, Intel Xeon).", "r²SCAN relaxation, 128 runs (166 atoms): 172 to 1,540 s each on 16 vCPUs (AMD EPYC, Intel Xeon).", "HSE06 single point, 4 runs (166 atoms): 456 to 964 s each on 16 vCPUs (AMD EPYC, Intel Xeon)."]}